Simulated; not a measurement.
{"formula": "Ba5SnGe2", "space_group": "I4/mcm", "property": "orbital make-up of the electronic states", "method": {"name": "r²SCAN, with Löwdin's projections of the states", "program": "our DFT code", "known_error": "In our tests on 61 crystals, our DFT code and VASP agreed within 0.05 eV on a centre and 1 point on a share nine times in ten, but another choice of orbitals often changes a share by 10 to 60% of itself, and typically moves a centre by 0.1 eV, or by 0.3 for an early metal's d and 0.7 for a metal's p."}, "notes": ["Our DFT code projects the states on free atoms' orbitals, made orthogonal by Löwdin's method, and our own script averages over energy, so counts and shares are approximate.", "A shell's centre is the mean energy of the middle 80% of its filled states, over all its element's atoms, and its marks are the means around their 10% and 90% points. Its count includes its share of the bonds, so a formally empty shell has one too.", "Energies are from the Fermi level, and states are counted down to −17 eV. A shell may have gaps between its marks, so its centre is a mean and needn't be a level. Weight in a distant band can pull a mark far out, and the centre too.", "Densities of states are of both spins, and are converged to about 5%, except beside narrow peaks and in dips. Those at the Fermi level are averaged over about 0.1 eV, so beside a steep edge they take in its tail.", "The rest of the states lies in shells that aren't named, such as most elements' outer s, or in no orbital, as between the atoms. Most metals' empty p shells aren't projected on, so their neighbours' counts and shares take in part of that weight.", "The empty d shell of Ba is projected on for the shares, and not for the counts.", "The d shell of Ba is wide enough to take in part of the neighbours' states, so its weight at the Fermi level can be too high.", "These states are calculated without spin–orbit coupling, which would split Ba 5p and Sn 5p."], "values": {"filled_shells": {"Ba 5p": {"electrons_per_atom": 6.0, "centre_eV": -14.28, "lower_mark_eV": -14.8, "upper_mark_eV": -14.0}, "Sn 5s": {"electrons_per_atom": 1.7, "centre_eV": -6.49, "lower_mark_eV": -6.6, "upper_mark_eV": -6.3}, "Sn 5p": {"electrons_per_atom": 4.3, "centre_eV": -1.09, "lower_mark_eV": -1.9, "upper_mark_eV": -0.6}, "Ge 4s": {"electrons_per_atom": 1.7, "centre_eV": -7.59, "lower_mark_eV": -8.7, "upper_mark_eV": -6.1}, "Ge 4p": {"electrons_per_atom": 4.0, "centre_eV": -1.41, "lower_mark_eV": -4.1, "upper_mark_eV": -0.5}}, "states_at_the_fermi_level_per_eV_per_atom": 0.24, "mean_states_per_eV_per_atom_in_ranges_from_the_fermi_level": {"−1.5 to 0 eV": 0.84, "−0.3 to 0 eV": 0.15, "0 to 0.3 eV": 0.49, "0 to 1.5 eV": 0.96}, "shares_at_the_fermi_level_percent": {"Ba 5d": 55, "Ge 4p": 18, "Sn 5p": 4, "Ge 4s": 2, "the rest": 21}, "states_at_the_fermi_level_per_eV_per_atom_of_its_element": {"Ba 5d": 0.21, "Sn 5s": 0.004, "Sn 5p": 0.07, "Ge 4s": 0.016, "Ge 4p": 0.18}}, "structure": {"cell": {"a": 8.736, "c": 16.863}, "sites": [["Ba", "4c", 0, 0, 0], ["Ba", "16l", 0.1805, 0.6805, 0.1367], ["Sn", "4a", 0, 0, 0.25], ["Ge", "8h", 0.3932, 0.8932, 0]], "relaxed_in": "r²SCAN", "starting_structure": "a calculated one from the Alexandria database"}, "ground_state": {"method": "r²SCAN", "program": "our DFT code", "energy_above_hull_meV_per_atom": 0, "magnetic_order": "none"}, "notes_on_the_results": {"notes": ["Within 1.5 eV of the Fermi level the density of states, per eV and atom and averaged over about 0.1 eV, is highest (1.73) at +1.10 eV. Within 1.5 eV of the Fermi level it is lowest (0.15) at −0.15 eV."]}, "run_times": {"this_property": ["Our DFT code, r²SCAN single point with density of states, 2 runs (16 atoms, 5×5×5 k-mesh, 9×9×9 k-mesh for the density of states): 43 to 47 s each on 16 vCPUs (AMD EPYC).", "Of these, the runs added for the analysis of the shells (methods run: r²SCAN) used 11 vCPU-minutes.", "Of these, the runs added for the analysis of the Fermi level (methods run: r²SCAN) used 13 vCPU-minutes.", "A calculation may also rest on runs that weren't added for it."]}}